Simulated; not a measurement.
{"formula": "CaGaAlSe4", "space_group": "P4/nbm", "property": "Seebeck coefficient against doping and temperature", "of": {"carriers": "holes"}, "method": {"name": "Boltzmann equation at a constant relaxation time, on HSE06's bands with spin–orbit coupling, as our own script fitted them to its levels and r²SCAN's", "program": "The DFT code and BoltzTraP2 26.3.1", "known_error": "In our only tests with gaps over 1 eV in r²SCAN, on three oxides and TiCoSb, whose gaps reach 2.2 eV, it fell short of all 14 measured coefficients, typically by a third."}, "notes": ["BoltzTraP2 interpolated the bands from 192 k-points that symmetry leaves distinct, and misses further points near the edges by about 2 meV.", "Each mass is that of one parabolic band with as many holes and the same conductivity or Seebeck coefficient.", "The values without an axis are for grains of all orientations side by side.", "While one sign of carrier conducts, the coefficient depends on how the relaxation time changes with energy, and not on its length. The second set of values has scattering in proportion to the density of states, which in doped crystals missed measurements by more, nearly always falling short, and sometimes had the wrong sign.", "The highest power factor is sought among the dopings of 10¹⁷ to 10²¹ per cm³ that give the coefficient the carriers' own sign, and leave the Fermi level within 0.5 eV of the gap.", "Doping only moves the Fermi level in the static crystal's bands, which is crude at 10²¹ per cm³. Phonon drag and polarons are left out, and whether the crystal can be so doped or so heated isn't calculated.", "The remaining notes are on the crystal's structure and ground state.", "The gap in r²SCAN+rVV10 is typically 20 to 30% too narrow, by our tests."], "structure": {"origin_choice": 2, "cell": {"a": 7.474, "c": 6.202}, "sites": [["Ca", "2a", 0.25, 0.25, 0], ["Ga", "2c", 0.75, 0.25, 0], ["Al", "2d", 0.75, 0.25, 0.5], ["Se", "8m", 0.0757, 0.9243, 0.249]], "relaxed_in": "r²SCAN+rVV10", "starting_structure": "a calculated one, made by putting other elements into a structure from the Materials Project or the Crystallography Open Database and relaxing it with the learned potential PET-OMat"}, "values": {"net_doping_per_cm3": [1e+18, 1e+19, 1e+20, 1e+21], "seebeck_coefficient_microvolt_per_K": {"300 K": [585, 387, 198, 53], "600 K": [670, 472, 277, 102], "900 K": [719, 521, 324, 140]}, "seebeck_coefficient_with_scattering_by_density_of_states_microvolt_per_K": {"300 K": [523, 326, 145, 27], "600 K": [616, 418, 225, 64], "900 K": [668, 470, 274, 97]}, "seebeck_coefficient_by_axis_microvolt_per_K": {"a": {"300 K": [582, 385, 195, 46], "600 K": [663, 465, 269, 94], "900 K": [711, 513, 316, 133]}, "c": {"300 K": [595, 398, 211, 72], "600 K": [692, 494, 299, 124], "900 K": [741, 543, 346, 158]}}, "conductivity_over_relaxation_time_1e18_per_ohm_m_s": {"300 K": [0.037, 0.37, 3.6, 26], "600 K": [0.03, 0.3, 2.9, 23], "900 K": [0.025, 0.25, 2.4, 20]}, "conductivity_over_relaxation_time_by_axis_1e18_per_ohm_m_s": {"a": {"300 K": [0.044, 0.44, 4.2, 28], "600 K": [0.034, 0.34, 3.3, 25], "900 K": [0.027, 0.27, 2.7, 22]}, "c": {"300 K": [0.023, 0.23, 2.3, 20], "600 K": [0.021, 0.21, 2.1, 20], "900 K": [0.02, 0.2, 1.9, 18]}}, "fermi_level_below_the_valence_band_top_eV": {"300 K": [-0.11, -0.05, 0.02, 0.15], "600 K": [-0.28, -0.16, -0.04, 0.13], "900 K": [-0.48, -0.3, -0.12, 0.1]}, "conductivity_mass_in_electron_masses": {"300 K": [0.75, 0.76, 0.79, 1.1], "600 K": [0.94, 0.94, 0.97, 1.2], "900 K": [1.1, 1.1, 1.2, 1.4]}, "seebeck_mass_in_electron_masses": {"300 K": [2.0, 2.0, 2.0, 1.8], "600 K": [2.0, 2.0, 2.0, 1.9], "900 K": [1.9, 1.9, 1.9, 1.9]}, "highest_power_factor_over_relaxation_time_1e10_W_per_m_K2_s": {"300 K": 15, "600 K": 29, "900 K": 42}, "doping_at_that_power_factor_per_cm3": {"300 K": 2e+20, "600 K": 4e+20, "900 K": 7e+20}, "seebeck_coefficient_at_that_power_factor_microvolt_per_K": {"300 K": 153, "600 K": 169, "900 K": 171}, "gap_of_these_bands_eV": 3.25}, "ground_state": {"method": "r²SCAN+rVV10", "program": "dft", "energy_above_hull_meV_per_atom": 13, "magnetic_order": "none"}, "notes_on_the_results": {"notes": ["The bands are r²SCAN's, corrected by a fit to HSE06's own levels at 36 k-points. Near the edges the fit misses a point that is left out of it by about 6 meV, on average.", "The bands have a gap of 3.25 eV, against a gap of 2.72 eV in r²SCAN with spin–orbit coupling.", "Within 0.3 eV of their top, the valence bands have maxima at a point near k = (0.23, 0.23, 0) (4 valleys), at M (one valley, 0.15 eV lower) and at Γ (one valley, 0.28 eV lower). Here k is in the reciprocal axes of the conventional cell. Valleys with a barrier of under 15 meV between them count as one."]}, "run_times": {"this_property": ["r²SCAN single point, 2 runs (14 atoms): 9 s (36 k-points) and 16 s (108 k-points) on 4 vCPUs (AMD EPYC).", "r²SCAN single point with band energies, 3 runs (14 atoms, 36 k-points): from 14 s (bands at 13 k-points) to 20 s (bands at 36 k-points) on 4 vCPUs (AMD EPYC), summing to 53 s.", "r²SCAN+SOC single point with band energies, 7 runs (14 atoms, 36 k-points): from 11 s (bands at 8 k-points) to 33 s (bands at 49 k-points) on 16 vCPUs (AMD EPYC), summing to 2.9 min.", "Gaussian-process model of a hybrid's correction to the bands, 3 runs: 2 s each on 4 vCPUs (AMD EPYC), summing to 6 s.", "HSE06+SOC single point with band energies, 5 runs (14 atoms, 3×3×3 k-mesh, bands at 6 k-points, light settings): 65 s to 2.1 min each on 32 vCPUs, summing to 6.8 min.", "BoltzTraP2, band interpolation and Boltzmann transport (14 atoms, 12 bands, 192 irreducible k-points): 9 s on 4 vCPUs (AMD EPYC).", "BoltzTraP2, band interpolation and search for valleys (14 atoms, 12 bands, 192 irreducible k-points): 5 s on 4 vCPUs (AMD EPYC).", "Together these used 4.5 vCPU-hours."]}}